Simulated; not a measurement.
{"formula": "Ca2NiZn", "space_group": "P2_1/m", "property": "surface energy and work function", "of": {"face": "(1 0 0)", "termination": "Zn, with Ca at 0.37 Å beneath it as cut"}, "method": {"name": "r²SCAN on a slab", "program": "dft", "known_error": "In our r²SCAN tests, work functions were 0.2 eV too low on average and up to 0.7 (37 faces of 16 crystals), and five elements' mean surface energies within 21% of measurement; compounds' are untested."}, "notes": ["The slab has no spin, so any moment that Ni would take up at the face is left out.", "The surface stress is rough: in our test on one face of a metal, it went from 0.8 to 1.9 N/m with the mesh and the thickness.", "The cut breaks 17.3 Ca–Zn (3.14 to 3.25 Å), 5.8 Ca–Ca (3.77 Å) and 5.8 Ca–Ni (3.02 Å) bonds per nm², for the two new faces together.", "The slab is bare and stoichiometric. A learned potential (PET-OMat) chose its cut and starting positions, from which r²SCAN relaxed it. A reconstruction may have been missed, and no other thickness was tried."], "values": {"surface_energy_J_per_m2": 0.7, "work_function_eV": 3.3, "tensile_surface_stress_averaged_over_directions_N_per_m": 0.6, "outer_atoms_move_out_from_slab_middle_A": {"Zn": -0.09}}, "structure": {"cell": {"a": 5.825, "b": 4.16, "c": 8.319, "beta": 109.05}, "sites": [["Ca", "2e", 0.2013, 0.25, 0.4229], ["Ca", "2e", 0.7243, 0.25, 0.9347], ["Ni", "2e", 0.1778, 0.25, 0.7759], ["Zn", "2e", 0.6573, 0.25, 0.2785]], "relaxed_in": "r²SCAN", "starting_structure": "a calculated one from the Alexandria database", "slab": {"atoms": 24, "thickness_A": 16.5, "surface_cell": {"a": 4.16, "b": 8.32, "gamma": 90.0}}}, "ground_state": {"method": "r²SCAN", "program": "dft", "energy_above_hull_meV_per_atom": 17, "magnetic_order": "none"}, "run_times": {"this_property": ["The learned potential PET-OMat, first guess at the structure, which DFT may not use (8 atoms): 9 s on 4 vCPUs (Intel Xeon).", "The learned potential PET-OMat, screening and relaxations of candidate slabs, 3 runs (at most 112 atoms): from 31 s (1 face) to 1.8 min (14 faces) on 16 vCPUs, summing to 3.0 min.", "r²SCAN relaxation in a fixed cell, 3 runs (cell with vacuum, 4 steps): from 21 s (16 atoms, 63 k-points) to 66 s (24 atoms, 45 k-points) on 16 vCPUs (Intel Xeon), summing to 2.2 min.", "r²SCAN single point, 6 runs: from 22 s (24 atoms, 91 k-points, cell with vacuum) to 40 s (8 atoms, 1,092 k-points) on 16 vCPUs, summing to 3.1 min.", "Together these used 2.2 vCPU-hours.", "These runs were for 3 cuts of its faces together."]}}